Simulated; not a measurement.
{"formula": "Be2SiO4", "space_group": "R-3", "property": "relaxed structure and ground state", "method": {"name": "PBE", "program": "dft", "in_general": "The crystal is relaxed with density functional theory in a plane-wave PAW code, using PBE, a GGA functional, with spin. DFT starts from a learned potential's guess (PET-MAD or PET-OMat) where that lies near the starting structure, and from the starting structure too where the guess goes far. A few collinear magnetic orders are tried wherever a moment survives, and the relaxation keeps the starting symmetry unless such an order lowers it. All this is at 0 K, for perfectly ordered crystals, without zero-point energy, spin–orbit coupling, a Hubbard U or long-range dispersion forces."}, "values": {"volume_Å3_per_atom": 9.04, "density_g_per_cm3": 2.89, "formation_energy_eV_per_atom": -2.76, "band_gap_eV": 5.84, "least_direct_gap_eV": 5.88, "magnetic_order": "none"}, "structure": {"cell": {"a": 12.575, "c": 8.315}, "sites": [["Be", "18f", 0.0155, 0.2098, 0.4156], ["Be", "18f", 0.017, 0.2114, 0.0844], ["Si", "18f", 0.0157, 0.2113, 0.75], ["O", "18f", 0.0001, 0.6672, 0.5834], ["O", "18f", 0.0864, 0.2084, 0.5846], ["O", "18f", 0.0876, 0.2093, 0.2497], ["O", "18f", 0.0873, 0.2095, 0.9154]], "relaxed_in": "PBE", "starting_structure": "a measured one from the Crystallography Open Database", "before_relaxation": {"space_group": "R-3", "cell": {"a": 12.472, "c": 8.251}, "sites": [["Be", "18f", 0.0159, 0.2102, 0.4156], ["Be", "18f", 0.0178, 0.2119, 0.0846], ["Si", "18f", 0.016, 0.2116, 0.7499], ["O", "18f", 0.0001, 0.6672, 0.5834], ["O", "18f", 0.0866, 0.2089, 0.5849], ["O", "18f", 0.0885, 0.2097, 0.2497], ["O", "18f", 0.0878, 0.2101, 0.915]]}}, "measured": ["Measured at an unlisted temperature: a = 12.472 Å and c = 8.251 Å (Downs and Gibbs, American Mineralogist 72, 769, 1987; COD 9001088). The relaxed volume is 2.5% larger. In the measured cell, the relaxed fractional coordinates put every atom within 0.01 Å of its measured place."], "notes_on_the_results": {"notes": ["Relaxed Be₂SiO₄: space group R-3, 42 atoms in the primitive cell, 9.04 Å³ per atom, 2.89 g/cm³", "Neighbours: Be1 and Be2 have 4 O at 1.64 to 1.67 Å [BeO₄ tetrahedron, angles 108 to 114°]. Si has 4 O at 1.65 Å [SiO₄ tetrahedron]. O1, O2, O3 and O4 have 1 Si at 1.65 Å and 2 Be at 1.64 to 1.67 Å. The shortest Be–Be distance is 2.75 Å, Be–Si 2.78 Å and Si–Si 3.76 Å.", "Formation energy: −2.760 eV per atom, from hcp Be (space group P6_3/mmc), Si (space group Fd-3m) and O₂ molecules.", "Magnetism: no moments survive from a start with parallel spins.", "Band gap (PBE): 5.84 eV, indirect, from a point near k = (0, 0, 0.32) to Γ. At their nearest, the two edges' k-points lie 0.24 Å⁻¹ apart. The least direct gap is 5.88 eV, at Γ. Here k is in the reciprocal axes of the conventional cell."]}, "run_times": {"this_calculation": ["The learned potential PET-MAD, first guess at the structure, which DFT may not use (42 atoms): 22 s on 4 vCPUs (AMD EPYC).", "PBE single point (42 atoms, 3×3×3 k-mesh, spin-polarised): 7 s on 4 vCPUs (AMD EPYC).", "PBE single point (42 atoms, 5×5×5 k-mesh): 7 s on 16 vCPUs (AMD EPYC).", "PBE relaxation (42 atoms, 3×3×3 k-mesh, 6 steps): 8 s on 16 vCPUs (AMD EPYC).", "PBE single point with band energies (42 atoms, 3×3×3 k-mesh, bands at 51 k-points): 11 s on 16 vCPUs (Intel Xeon).", "PBE single point with band energies (42 atoms, 3×3×3 k-mesh, bands at 10 k-points): 6 s on 4 vCPUs (AMD EPYC).", "Together these used 9.3 vCPU-minutes."]}}